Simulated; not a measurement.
{"formula": "In3CrF6", "space_group": "Fm-3m", "property": "altermagnetism and spin splitting", "method": {"name": "r²SCAN+U (U = 1 eV on Cr)", "program": "dft", "known_error": "Its classing of a given order agreed with a second analysis for all 137 antiferromagnets in our tests, so it is as sure as the calculated order and structure."}, "notes": ["In the calculated order, spins are opposed in half of the Cr–Cr pairs at 6.29 Å and in all at 8.89 Å. The real crystal's pattern can be another.", "The remaining notes are on the crystal's structure and ground state.", "In our tests on five chlorides and bromides, the gap in r²SCAN with a U was up to 1.5 eV too narrow. We have tested no fluoride, whose gap may be several eV too narrow.", "r²SCAN+U can choose the wrong magnetic order, or give one to a crystal that really has none."], "caution": "The crystal's structure or ground state is in some doubt; see the notes after the results.", "values": {"is_altermagnet": false, "largest_spin_moment_within_a_sphere_μB": 2.43}, "structure": {"cell": {"a": 8.894}, "sites": [["In", "4a", 0, 0, 0], ["In", "8c", 0.25, 0.25, 0.25], ["Cr", "4b", 0.5, 0.5, 0.5], ["F", "24e", 0.2846, 0, 0]], "relaxed_in": "r²SCAN+U (U = 1 eV on Cr)", "starting_structure": "a calculated one from the Alexandria database"}, "ground_state": {"method": "r²SCAN+U", "program": "dft", "energy_above_hull_meV_per_atom": 94, "magnetic_order": "antiferromagnetic"}, "notes_on_the_results": {"notes": ["It isn't an altermagnet, since a translation takes one spin's atoms to the other's, which makes the two spins' bands the same at every k-point. None of the orders that were searched is one.", "The remaining notes are on the crystal's structure and ground state.", "Another structure of this formula, one from Alexandria in space group R-3, lies 73 meV per atom below the crystal."]}}